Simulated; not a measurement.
{"formula": "MgZnTeSe", "space_group": "R3m", "property": "vacancy", "of": {"defect": "Mg vacancy", "charge": 0}, "method": {"name": "r²SCAN+rVV10 supercell, relaxed in a fixed cell", "program": "dft", "known_error": "In 25 pure metals the vacancy's energy was 0.3 eV from the measured one on average and up to 1.1 eV off, and five vacancies other than O's in compounds with a gap were 0.2 to 1.1 eV too low; no alloy or metallic compound was checked, and of magnetic compounds only two oxides, whose O vacancies were 0.3 and 0.9 eV too high."}, "notes": ["It is in a supercell of 64 atoms that repeats every 12.0 Å.", "In the compound the chemical potential of Mg is at most its element's, and wherever it is lower, the vacancy costs less by as much.", "This functional tends to spread holes that may really be localised, with a distortion and a deep level, and no starting structure was made to localise a single one.", "Only the neutral defect was calculated, though in a crystal with a gap a charged one may cost less.", "The values leave out spin–orbit coupling.", "The remaining notes are on the crystal's structure and ground state.", "The gap in r²SCAN+rVV10 is typically 20 to 30% too narrow, by our tests.", "With spin–orbit coupling a gap in r²SCAN+rVV10 is usually too narrow, so it needn't be nearer the real one than the gap without."], "caution": "Some of these results are doubtful; see the notes after them.", "values": {"formation_energy_with_its_atom_put_in_its_element_eV": 4.5, "the_same_with_no_atom_moved_eV": 4.88, "element_as": "hcp Mg (space group P6_3/mmc)", "change_of_net_moment_muB": 0.0}, "structure": {"cell": {"a": 4.263, "c": 20.817}, "sites": [["Mg", "3a", 0, 0, 0], ["Zn", "3a", 0, 0, 0.4881], ["Te", "3a", 0, 0, 0.8654], ["Se", "3a", 0, 0, 0.37]], "relaxed_in": "r²SCAN+rVV10", "starting_structure": "a calculated one, made by putting other elements into a structure from the Materials Project or the Crystallography Open Database and relaxing it with the learned potential PET-OMat"}, "ground_state": {"method": "r²SCAN+rVV10", "program": "dft", "energy_above_hull_meV_per_atom": 38, "magnetic_order": "none"}, "notes_on_the_results": {"notes": ["Relaxing moves the nearest atoms: 3 Se by 0.13 Å inwards; 1 Te by 0.25 Å inwards.", "The crystal's gap in r²SCAN+rVV10 is 2.17 eV, and the vacancy leaves 2.0 holes in the valence band or near it. Electrons or holes crowd the band of so small a cell, and an estimate of that, 0.16 eV, has been taken off the energy. Even so, the vacancy's energy can lie 0.5 eV from a lone one's.", "A learned potential (PET-OMat) gave DFT its first guess, and found no other low minimum by pushing the atoms around this vacancy. Two further starting structures for DFT had a new bond between two of the vacancy's anions. Those gave no clearly lower form. Also relaxed: the same site from a starting structure with bonded anions, 0.58 eV higher (its largest move is Te's 0.86 Å and its shortest new contact is Se–Te at 2.64 Å); the same site from a starting structure with bonded anions, 1.27 eV higher (its largest move is Se's 0.92 Å and its shortest new contact is Se–Se at 2.44 Å). A hybrid might put the form with bonded anions lowest, since a functional without exact exchange favours holes that are spread out. HSE with 34.5% exact exchange and spin–orbit coupling puts the Te–Te pair of CdTe's Cd vacancy 0.52 eV under the tetrahedral form (Kavanagh et al., arXiv:2103.00984)."]}, "run_times": {"this_property": ["The learned potential PET-OMat, relaxations of a supercell with a vacancy (63 atoms, 1 defect position): 31 s on 16 vCPUs (AMD EPYC).", "r²SCAN+rVV10 relaxation in a fixed cell, 4 runs (4 k-points): from 37 s (64 atoms, 5 steps) to 52 s (63 atoms, 8 steps) on 16 vCPUs (Intel Xeon), summing to 2.8 min.", "r²SCAN+rVV10 single point, 8 runs (63 atoms): from 17 s (4 k-points) to 2.2 min (3×3×3 k-mesh) on 16 vCPUs, summing to 8.2 min.", "r²SCAN+rVV10 single point (4 atoms, 432 k-points): 12 s on 4 vCPUs (Intel Xeon Platinum 8488C).", "Together these used 3.1 vCPU-hours.", "Its runs, timed or not, include those on the perfect crystal, but not any shared ones behind its element's energy."]}}